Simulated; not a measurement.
{"material": "amorphous SiO₂/largely crystalline HfO₂ with an oxide layer of 75% Al and 25% Ti", "family": "dipole layers between amorphous silica and largely crystalline hafnia", "design": {"dopant": "Al", "codopant": "Ti", "share": 25}, "added_cations_1e14_per_cm2": {"Al": 5.44, "Ti": 1.81}, "method": "Learned potentials made this structure. NEP89 quenched the two films, and PET-MAD relaxed them, and then, with every mass set to 25 u, melted the middle of the stack at 5000 K, held it at 3200 K for 4.5 ps, cooled it to 1400 K in 9 ps and then to 100 K, and relaxed it. r²SCAN at 500 eV (PAW, Γ point, dipole correction) then relaxed it for up to 12 steps, towards 0.12 eV/Å. Atoms tagged 0 stayed where the potentials put them, and those tagged 2 moved as one body. The undoped stacks' and crystalline oxides' values were calculated beforehand in the DFT code, with the same PAW files. A threshold shift is the vacuum step of a blank, which is the same stack with a layer of HfO₂, less this stack's.", "check_against_measurements": "This method missed its check: for six elements, differences between mean shifts were 0.32 V off, where 0.25 was allowed and predicting no change gives 0.44. That supports a large change's direction, and not its size. The other quantities are unchecked. Measured with Al alone, in other stacks: +40 mV for each 10¹⁴/cm² (Suarez-Segovia et al., IEEE Electron Device Letters), and +0.12 V for 0.56 nm of its oxide (Zheng et al., IEEE Transactions on Electron Devices, 2022). Measured with Ti alone, in other stacks: about +0.25 V for 1 nm of its oxide (Maeng et al., Applied Physics Letters 96, 082905, 2010).", "limits": "There is no silicon channel, gate metal or fixed charge, and the layer was put at the interface by hand. The potentials have no explicit long-range electrostatics. PET-MAD's energies favour large dipoles more than r²SCAN's do, so it probably exaggerates differences between layers. The slab's free faces can set its gap. The melt's height is fixed by an assumed volume for each oxide, which the added thickness mostly repeats.", "note": "This is one small glass. Its step scatters from glass to glass by 0.6 to 1.2 V, depending on the layer, so only the mean of many is a prediction. A state's shares are as the DFT code divides it among the atoms, and another division would give other shares.", "zero_of_the_shifts": "The blank only adds HfO₂ to HfO₂, which should shift nothing, yet its vacuum step lies 0.26 ± 0.05 V from that of the stack with no layer, for an unknown cause. So the zero of these shifts is unsure by about that much, and those from the blank were mostly more negative than the measured ones.", "threshold_shift_of_all_cells_V": {"mean": 0.167, "standard_error": 0.069, "cells": 128, "mean_from_the_stack_with_no_layer": 0.431}, "r2SCAN": {"vacuum_step_hafnia_less_silica_eV": -1.104, "slab_gap_eV": 3.217, "highest_filled_state_shares": {"Si": 0.01, "O": 0.95, "Hf": 0.01, "Al": 0.01, "Ti": 0.01}, "lowest_empty_state_shares": {"Si": 0.0, "O": 0.21, "Hf": 0.02, "Al": 0.01, "Ti": 0.74}, "threshold_shift_V": -0.369, "largest_force_left_eV_per_angstrom": 0.105, "dopants": {"Al": {"effective_coordination_number": 4.01, "oxygen_bond_angstrom": 1.784, "share_of_its_oxygens_on_Si": 0.45, "share_of_its_oxygens_on_Hf": 0.45}, "Ti": {"effective_coordination_number": 4.44, "oxygen_bond_angstrom": 1.887, "share_of_its_oxygens_on_Si": 0.22, "share_of_its_oxygens_on_Hf": 0.56}}, "Si_O_Si_bridges": 41, "oxygens_on_one_Si": 13, "O_O_bonds": 0}, "structure_from_the_learned_potentials": {"cell_angstrom": [10.5, 10.5, 29.0], "elements": "Si Si O O O O O Si O O Si O O O Si O O O Si O O Si Si O O O O Si O O O O Si O Si O Si O Si O O O O O Si O Si Si Si O O Si Si O O O O O O Si O O O O O Si O Si Si O Si O O O O Hf O Hf Hf Hf O O O O O O Hf Hf Hf O O O Hf Hf Hf O O O O O Hf O O O O Hf Hf O O Hf O Hf O O O Hf Hf O O O Hf Hf O O Hf O Hf Hf O Hf O Hf O O O O O O O O O O O O O O O O Al Al Al O Ti O Ti O O O O Al O Al Al O O", "tags": "000111010100000011001001000110110001111011011111100000000101101100010110222122122112112112122112112122221111222212121212121111222122111111112222111111111111111111111", "positions_angstrom": [[7.484, 8.54, 6.462], [7.099, 0.85, 6.45], [1.597, 6.34, 6.119], [5.4, 10.428, 12.384], [6.465, 3.136, 11.949], [0.101, 0.9, 11.665], [4.735, 9.194, 9.128], [2.259, 7.562, 11.555], [6.748, 2.186, 5.584], [9.954, 8.764, 11.753], [2.865, 2.581, 6.587], [6.34, 3.605, 7.694], [8.898, 7.745, 6.508], [1.711, 3.65, 6.15], [1.023, 4.974, 6.761], [5.766, 0.5, 7.35], [4.523, 4.795, 12.403], [7.906, 5.528, 12.115], [5.43, 6.338, 6.225], [4.28, 2.982, 5.947], [8.84, 3.104, 11.187], [6.027, 9.98, 8.6], [9.657, 0.68, 8.28], [8.455, 7.79, 13.882], [5.428, 6.012, 7.84], [2.886, 7.628, 8.076], [1.308, 4.886, 8.363], [4.877, 3.312, 11.99], [1.521, 6.39, 10.641], [9.919, 5.189, 6.569], [6.526, 0.154, 9.961], [2.804, 8.773, 15.839], [6.574, 5.019, 8.477], [10.076, 2.051, 9.075], [5.82, 3.424, 6.154], [4.082, 3.154, 10.489], [6.683, 9.971, 11.47], [4.184, 5.847, 19.76], [4.538, 6.218, 13.144], [6.456, 7.503, 5.796], [4.222, 2.232, 12.936], [10.026, 4.761, 9.992], [7.07, 8.876, 8.01], [3.73, 7.146, 12.082], [7.574, 4.176, 11.344], [6.715, 4.662, 10.01], [6.984, 4.442, 16.052], [4.357, 0.667, 13.415], [9.544, 10.218, 11.206], [3.097, 2.569, 8.186], [2.08, 8.963, 5.99], [1.762, 10.338, 6.821], [2.645, 7.499, 6.472], [8.332, 1.097, 7.47], [2.472, 10.2, 8.264], [7.482, 9.965, 5.65], [10.321, 6.966, 8.52], [2.486, 8.756, 10.464], [4.007, 6.961, 5.782], [0.567, 5.871, 9.471], [2.799, 0.226, 13.371], [2.395, 1.121, 6.066], [9.491, 10.162, 9.531], [1.391, 3.063, 10.479], [0.201, 0.15, 7.15], [9.241, 6.435, 7.399], [7.943, 5.784, 8.09], [10.158, 3.144, 10.243], [3.154, 8.936, 8.998], [8.112, 0.14, 11.885], [2.75, 3.017, 9.679], [5.884, 4.93, 5.498], [5.518, 4.192, 21.486], [5.52, 7.693, 21.479], [8.046, 0.699, 21.68], [10.496, 7.65, 19.456], [8.043, 7.697, 21.677], [4.262, 0.692, 23.063], [5.458, 0.875, 19.301], [9.511, 4.195, 23.075], [2.792, 7.689, 21.67], [3.632, 5.96, 14.517], [6.706, 5.836, 19.901], [0.271, 0.705, 21.482], [6.817, 7.691, 18.049], [1.408, 6.034, 19.923], [4.263, 4.19, 23.069], [0.156, 4.118, 19.286], [0.912, 0.938, 13.511], [5.551, 2.444, 23.443], [1.857, 4.268, 18.223], [0.267, 4.192, 21.492], [9.512, 7.696, 23.064], [2.756, 6.142, 18.312], [5.454, 4.345, 19.226], [3.112, 2.438, 23.498], [9.167, 0.612, 17.84], [1.391, 2.338, 19.778], [0.303, 9.447, 23.426], [6.818, 4.043, 17.697], [1.68, 9.443, 21.959], [0.269, 7.691, 21.481], [2.796, 0.695, 21.673], [3.113, 9.44, 23.484], [9.28, 9.217, 19.45], [0.092, 0.699, 19.331], [8.188, 2.391, 17.989], [9.332, 2.512, 19.672], [8.362, 5.95, 23.497], [9.515, 0.696, 23.067], [5.522, 0.702, 21.484], [1.676, 2.442, 21.972], [1.416, 9.506, 19.766], [5.551, 9.443, 23.431], [10.084, 3.184, 17.468], [6.928, 5.945, 21.968], [2.596, 2.47, 17.795], [8.043, 4.196, 21.689], [6.702, 2.424, 19.734], [3.113, 5.945, 23.495], [5.526, 7.503, 19.422], [6.93, 9.447, 21.967], [9.848, 5.936, 18.491], [4.288, 0.064, 17.687], [7.914, 9.334, 17.889], [0.376, 7.582, 15.032], [4.26, 7.69, 23.058], [1.675, 5.94, 21.971], [8.364, 9.446, 23.495], [2.524, 9.412, 17.714], [0.302, 5.947, 23.443], [6.927, 2.446, 21.974], [6.788, 9.201, 16.012], [4.934, 0.607, 14.907], [3.766, 8.017, 18.507], [5.654, 4.088, 15.243], [10.441, 9.999, 14.203], [6.668, 0.816, 17.591], [1.518, 0.705, 17.737], [10.06, 5.169, 15.641], [8.364, 2.445, 23.502], [5.551, 5.944, 23.435], [0.303, 2.442, 23.446], [2.792, 4.191, 21.686], [8.132, 3.236, 15.843], [0.303, 2.453, 14.601], [4.338, 5.12, 17.438], [1.49, 7.763, 12.975], [7.672, 7.66, 15.514], [4.058, 4.545, 15.749], [10.17, 8.411, 13.503], [4.227, 2.538, 18.99], [2.195, 7.35, 14.931], [6.871, 8.373, 11.438], [10.405, 6.591, 16.553], [3.096, 3.108, 16.056], [1.954, 6.154, 16.33], [6.397, 9.556, 19.736], [1.164, 7.804, 17.867], [9.918, 3.435, 15.691], [7.404, 5.963, 15.851], [7.372, 7.148, 12.591], [5.596, 10.479, 16.315], [9.03, 8.026, 16.739], [5.917, 6.87, 13.551]]}, "structure_after_r2SCAN": {"cell_angstrom": [10.5, 10.5, 29.0], "elements": "Si Si O O O O O Si O O Si O O O Si O O O Si O O Si Si O O O O Si O O O O Si O Si O Si O Si O O O O O Si O Si Si Si O O Si Si O O O O O O Si O O O O O Si O Si Si O Si O O O O Hf O Hf Hf Hf O O O O O O Hf Hf Hf O O O Hf Hf Hf O O O O O Hf O O O O Hf Hf O O Hf O Hf O O O Hf Hf O O O Hf Hf O O Hf O Hf Hf O Hf O Hf O O O O O O O O O O O O O O O O Al Al Al O Ti O Ti O O O O Al O Al Al O O", "tags": "000111010100000011001001000110110001111011011111100000000101101100010110222122122112112112122112112122221111222212121212121111222122111111112222111111111111111111111", "positions_angstrom": [[7.484, 8.54, 6.462], [7.099, 0.85, 6.45], [1.597, 6.34, 6.119], [5.393, 10.506, 12.289], [6.489, 3.082, 11.949], [0.11, 0.8, 11.552], [4.735, 9.194, 9.128], [2.264, 7.543, 11.504], [6.748, 2.186, 5.584], [9.88, 8.666, 11.658], [2.865, 2.581, 6.587], [6.34, 3.605, 7.694], [8.898, 7.745, 6.508], [1.711, 3.65, 6.15], [1.023, 4.974, 6.761], [5.766, 0.5, 7.35], [4.588, 4.821, 12.181], [7.891, 5.508, 12.054], [5.43, 6.338, 6.225], [4.28, 2.982, 5.947], [8.861, 3.081, 11.189], [6.027, 9.98, 8.6], [9.657, 0.68, 8.28], [8.392, 7.704, 13.773], [5.428, 6.012, 7.84], [2.886, 7.628, 8.076], [1.308, 4.886, 8.363], [4.903, 3.282, 11.952], [1.587, 6.361, 10.581], [9.919, 5.189, 6.569], [6.538, 0.192, 9.928], [2.74, 8.537, 15.63], [6.574, 5.019, 8.477], [10.076, 2.051, 9.075], [5.82, 3.424, 6.154], [4.118, 3.016, 10.476], [6.675, 9.995, 11.426], [4.001, 5.578, 19.517], [4.537, 6.164, 13.058], [6.456, 7.503, 5.796], [4.19, 2.281, 12.948], [10.051, 4.753, 10.014], [7.07, 8.876, 8.01], [3.728, 7.164, 12.068], [7.579, 4.131, 11.323], [6.71, 4.612, 9.996], [6.856, 4.212, 15.812], [4.308, 0.679, 13.31], [9.521, 10.142, 11.136], [3.097, 2.569, 8.186], [2.08, 8.963, 5.99], [1.762, 10.338, 6.821], [2.645, 7.499, 6.472], [8.332, 1.097, 7.47], [2.472, 10.2, 8.264], [7.482, 9.965, 5.65], [10.321, 6.966, 8.52], [2.478, 8.766, 10.456], [4.007, 6.961, 5.782], [0.573, 5.863, 9.458], [2.784, 0.184, 13.152], [2.395, 1.121, 6.066], [9.454, 10.118, 9.476], [1.405, 3.025, 10.487], [0.201, 0.15, 7.15], [9.241, 6.435, 7.399], [7.943, 5.784, 8.09], [10.18, 3.134, 10.249], [3.154, 8.936, 8.998], [8.119, 0.106, 11.85], [2.769, 2.929, 9.698], [5.884, 4.93, 5.498], [5.327, 3.939, 21.217], [5.329, 7.44, 21.21], [7.854, 0.446, 21.411], [10.332, 7.412, 19.183], [7.851, 7.444, 21.408], [4.07, 0.439, 22.794], [5.293, 0.64, 19.068], [9.32, 3.942, 22.806], [2.6, 7.436, 21.401], [3.581, 5.778, 14.355], [6.532, 5.592, 19.619], [0.08, 0.452, 21.213], [6.588, 7.472, 17.74], [1.221, 5.796, 19.656], [4.072, 3.937, 22.8], [0.002, 3.882, 19.023], [0.892, 0.827, 13.39], [5.36, 2.191, 23.174], [1.725, 4.014, 17.995], [0.076, 3.939, 21.223], [9.32, 7.442, 22.795], [2.596, 5.892, 18.066], [5.284, 4.093, 18.962], [2.921, 2.185, 23.229], [9.014, 0.374, 17.57], [1.221, 2.084, 19.515], [0.112, 9.194, 23.157], [6.647, 3.774, 17.433], [1.488, 9.19, 21.69], [0.078, 7.438, 21.212], [2.604, 0.442, 21.404], [2.921, 9.187, 23.215], [9.12, 8.984, 19.207], [-0.075, 0.453, 19.06], [8.038, 2.147, 17.723], [9.173, 2.267, 19.398], [8.171, 5.697, 23.228], [9.324, 0.443, 22.798], [5.331, 0.449, 21.215], [1.484, 2.189, 21.703], [1.251, 9.252, 19.504], [5.36, 9.19, 23.162], [9.943, 2.982, 17.209], [6.736, 5.692, 21.699], [2.435, 2.221, 17.542], [7.852, 3.943, 21.42], [6.537, 2.183, 19.485], [2.922, 5.692, 23.226], [5.348, 7.25, 19.155], [6.739, 9.194, 21.698], [9.697, 5.69, 18.208], [4.144, -0.212, 17.488], [7.734, 9.108, 17.676], [0.276, 7.434, 14.885], [4.069, 7.437, 22.789], [1.484, 5.687, 21.702], [8.173, 9.193, 23.226], [2.364, 9.164, 17.493], [0.111, 5.694, 23.174], [6.736, 2.193, 21.705], [6.634, 8.999, 15.77], [4.822, 0.541, 14.808], [3.576, 7.762, 18.298], [5.535, 3.904, 14.969], [10.421, 9.9, 14.101], [6.515, 0.569, 17.383], [1.36, 0.456, 17.479], [9.894, 4.996, 15.316], [8.172, 2.192, 23.233], [5.36, 5.691, 23.166], [0.112, 2.189, 23.176], [2.601, 3.938, 21.417], [8.002, 3.01, 15.593], [0.249, 2.364, 14.387], [4.207, 4.901, 17.193], [1.424, 7.685, 12.877], [7.479, 7.439, 15.321], [3.942, 4.314, 15.519], [10.092, 8.326, 13.411], [4.065, 2.284, 18.731], [2.087, 7.132, 14.754], [6.798, 8.389, 11.382], [10.219, 6.366, 16.311], [2.988, 2.875, 15.828], [1.791, 5.876, 16.089], [6.256, 9.297, 19.493], [1.008, 7.569, 17.602], [9.775, 3.274, 15.444], [7.306, 5.726, 15.657], [7.331, 7.127, 12.472], [5.445, 10.242, 16.132], [8.858, 7.793, 16.552], [5.906, 6.833, 13.507]]}, "run_times": ["melt and quench of 2 cells with the learned potential PET-MAD, 64 runs (165 atoms): 2,324 to 6,083 s each on 4 vCPUs (AMD EPYC, Intel Xeon).", "r²SCAN relaxation, 128 runs (165 atoms): 109 to 715 s each on 16 vCPUs (AMD EPYC, Intel Xeon).", "HSE06 single point, 4 runs (165 atoms): 461 to 932 s each on 16 vCPUs (AMD EPYC, Intel Xeon)."]}